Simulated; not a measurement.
{"formula": "Zr2ZnAl", "space_group": "I4/mmm", "property": "relaxed structure and formation energy", "method": {"name": "r²SCAN", "program": "dft", "known_error": "On alloys and other crystals with few anions or none in our tests, it missed measured formation enthalpies by 0.05 eV per atom and volumes by 1.5% on average. Its competing phases and elements may have used any of our builds. Put on one zero, their energies agreed within 0.13 meV per atom in nine of ten, but about one magnetic run in fifty ended in another state."}, "notes": ["A learned potential took the relaxation's first steps, and DFT finished it. No distortion of lower symmetry was looked for, except any that an order of spins or orbitals brings, so the crystal may be unstable against one.", "The hull is built from a list of measured and predicted phases of these elements, in the same method. Most of those were relaxed by a learned potential and then loosely by DFT, which in a few left the potential's cell as it was.", "In our tests the cohesive energies of 22 transition metals missed by 0.4 eV per atom on average, and a compound carries its elements' errors in proportion.", "The states at the Fermi level are averaged over about 0.1 eV.", "The formation energy is relative to ω-Zr (lower in r²SCAN than its usual form), hcp Zn and fcc Al.", "Our list of phases has no other structure of this formula, so none was compared."], "structure": {"cell": {"a": 4.335, "c": 8.003}, "sites": [["Zr", "4d", 0, 0.5, 0.25], ["Zn", "2a", 0, 0, 0], ["Al", "2b", 0, 0, 0.5]], "relaxed_in": "r²SCAN", "before_relaxation": {"source": "a calculated one from the Alexandria database", "space_group": "I4/mmm", "cell": {"a": 4.343, "c": 8.065}, "sites": [["Zr", "4d", 0, 0.5, 0.25], ["Zn", "2a", 0, 0, 0], ["Al", "2b", 0, 0, 0.5]]}}, "values": {"formation_energy_eV_per_atom": -0.378, "energy_above_hull_meV_per_atom": 68, "cohesive_energy_eV_per_atom": 4.49, "band_gap_eV": 0.0, "states_at_fermi_level_per_eV_per_atom": 0.76, "unenhanced_sommerfeld_coefficient_mJ_per_K2_per_mol_of_atoms": 1.78, "density_g_per_cm3": 6.07, "volume_Å3_per_atom": 18.8, "magnetic_order": "none", "dimensions_of_bonding": 3, "is_polar": false, "nearest_neighbours_Å": {"Zr–Al": 2.95, "Zr–Zn": 2.95}, "neighbours": {"Zr": "4 Zn at 2.95 Å, 4 Al at 2.95 Å and 4 Zr at 3.07 Å [cuboctahedron]", "Zn": "8 Zr at 2.95 Å and 4 Al at 3.07 Å [cuboctahedron]", "Al": "8 Zr at 2.95 Å and 4 Zn at 3.07 Å [cuboctahedron]"}, "lowest_mixture_of_other_formulas": [{"formula": "Zr4Al3", "space_group": "P6/mmm", "share_of_atoms": 0.583, "formation_energy_eV_per_atom": -0.512, "structure_is_from": "the Materials Project"}, {"formula": "ZrZn2", "space_group": "Fd-3m", "share_of_atoms": 0.25, "formation_energy_eV_per_atom": -0.374, "structure_is_from": "the Materials Project"}, {"formula": "ZrZn", "space_group": "Pm-3m", "share_of_atoms": 0.167, "formation_energy_eV_per_atom": -0.322, "structure_is_from": "the Materials Project"}], "energy_above_that_mixture_meV_per_atom": 68}, "notes_on_the_results": {"notes": ["No lower state came from starting with parallel or opposed spins. The first, coarse run had moments, which died in the relaxation."]}, "run_times": {"relaxation_and_ground_state": ["The learned potential PET-MAD, first guess at the structure, which DFT may not use (4 atoms): 13 s on 4 vCPUs (Intel Xeon).", "r²SCAN single point, 15 runs: from 3 s (4 atoms, 432 k-points, light settings) to 12 s (4 atoms, 432 k-points, spin-polarised, light settings) on 4 vCPUs, summing to 97 s.", "r²SCAN relaxation, 2 runs (4 atoms, 600 k-points, spin-polarised, 5 steps): 21 to 23 s each on 4 vCPUs (Intel Xeon).", "r²SCAN relaxation (4 atoms, 15×15×15 k-mesh, 5 steps): 14 s on 16 vCPUs (Intel Xeon).", "r²SCAN single point with band energies (4 atoms, 600 k-points, bands at 307 k-points): 8 s on 4 vCPUs (AMD EPYC).", "Together these used 15 vCPU-minutes."]}}